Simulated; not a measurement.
{"formula": "Fe2MoSi", "space_group": "P4/mmm", "property": "plasma frequency and Fermi velocity", "method": {"name": "r²SCAN", "program": "The DFT code and BoltzTraP2 26.3.1", "known_error": "In our tests on 28 metals, its plasma frequencies missed the measured ones by 13% in the median and were mostly too high, most of all in the magnets Fe and FeSn, at 1.7 and 2.6 times the measured."}, "notes": ["BoltzTraP2 interpolated the bands from 187 irreducible k-points. The sums over the Fermi surface are at 300 K, without spin–orbit coupling. The plasma frequency is Drude's, unscreened. All electrons are taken to have one mean free path λ, which isn't calculated. Correlations that make electrons heavier are left out.", "These are the figures of the magnetic order that is given, and can change much with that order.", "The remaining notes are on the crystal's structure and ground state.", "r²SCAN puts the magnetic metals Cr, Fe and Co too low in energy beside many of their compounds, so one that has been made can seem unstable, most of all where that element is among its competing phases.", "r²SCAN can give a metal moments that are too large, or that the real one lacks, and can choose the wrong order."], "structure": {"cell": {"a": 2.96, "c": 5.685}, "sites": [["Fe", "2g", 0, 0, 0.2694], ["Mo", "1c", 0.5, 0.5, 0], ["Si", "1d", 0.5, 0.5, 0.5]], "relaxed_in": "r²SCAN", "starting_structure": "a calculated one from the Alexandria database"}, "values": {"plasma_frequency_eV": 3.64, "rms_fermi_velocity_1e5_m_per_s": 5.04, "resistivity_times_mean_free_path_1e-16_ohm_m2": 19.2, "lowest_plasma_frequency_eV": 2.78, "highest_plasma_frequency_eV": 4.0, "resistivity_times_mean_free_path_along_best_axis_1e-16_ohm_m2": 16.0, "resistivity_times_mean_free_path_along_worst_axis_1e-16_ohm_m2": 32.2}, "ground_state": {"method": "r²SCAN", "program": "dft", "energy_above_hull_meV_per_atom": 198, "magnetic_order": "antiferromagnetic"}, "notes_on_the_results": {"notes": ["The plasma frequency is 4.00 eV in the ab plane and 2.78 along c, with a root mean square of 3.64. On their own k-mesh, these sums have 0.25 states per eV and atom at the Fermi level.", "The resistivity times λ is 16.0 × 10⁻¹⁶ Ω m² in the ab plane and 32.2 along c, with a harmonic mean of 19.2."]}, "run_times": {"this_property": ["r²SCAN single point with band energies, 3 runs (8 atoms, 864 k-points, spin-polarised): from 8 s (bands at 187 k-points) to 37 s (bands at 320 k-points) on 16 vCPUs, summing to 54 s.", "BoltzTraP2, band interpolation and Boltzmann transport, 2 runs (8 atoms, 10 bands): 6 s (187 irreducible k-points) and 7 s (87 irreducible k-points) on 4 vCPUs (AMD EPYC).", "Together these used 15 vCPU-minutes."]}}